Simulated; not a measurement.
{"formula": "V3BrCl7", "space_group": "Cm", "property": "band gap", "method": {"name": "HSE06, without phonons or spin–orbit coupling", "program": "dft", "known_error": "In our tests on 44 magnetic insulators of 3d metals, HSE06 missed the measured gap, mostly an edge of absorption, by 0.7 eV on average, and was usually too wide."}, "notes": ["The least direct gap is taken within one spin.", "HSE06 can hold up moments and open a false gap in a compound that is really a metal, as many with one d electron or a mixed valence are.", "Coordinates of k are in the reciprocal axes of the conventional cell.", "The remaining notes are on the crystal's structure and ground state.", "r²SCAN+U+rVV10 can choose the wrong magnetic order, or give one to a crystal that really has none."], "caution": "The crystal's structure or ground state is in some doubt; see the notes after the results.", "values": {"band_gap_eV": 1.07, "gap_type": "indirect, but nearly direct", "valence_top_at": "zone-boundary point k = (0.5, 0.5, 0)", "conduction_bottom_at": "zone-boundary point k = (1, 0, −0.5)", "least_direct_gap_eV": 1.09, "least_direct_gap_at": "zone-boundary point k = (1, 0, −0.5)", "sizes_of_the_largest_moments_within_atomic_spheres_μB": {"V": 2.43}}, "structure": {"cell": {"a": 12.439, "b": 7.142, "c": 8.415, "beta": 136.46}, "sites": [["V", "2a", 0, 0, 0], ["V", "4b", 0.248, 0.2484, -0.0001], ["Br", "2a", 0.6984, 0, 0.7289], ["Cl", "2a", 0.2125, 0, 0.7753], ["Cl", "2a", 0.2857, 0, 0.2437], ["Cl", "2a", 0.7842, 0, 0.2236], ["Cl", "4b", 0.0151, 0.2408, 0.221], ["Cl", "4b", 0.4809, 0.2589, 0.7762]], "relaxed_in": "r²SCAN+U+rVV10 (U = 1 eV on V)", "starting_structure": "a calculated one from the Alexandria database"}, "ground_state": {"method": "r²SCAN+U+rVV10", "program": "dft", "energy_above_hull_meV_per_atom": 12, "band_gap_eV": 0.17, "magnetic_order": "ferromagnetic", "kind_of_order_is_decided_in_this_method": false}, "notes_on_the_results": {"notes": ["Both edges belong to the majority spin.", "The remaining notes are on the crystal's structure and ground state.", "The magnetic order is undecided, since the lowest states are too close to rank with confidence."]}, "run_times": {"this_property": ["HSE06 single point with band energies, 2 runs (11 atoms, 3×3×3 k-mesh, spin-polarised): 69 s (bands at 5 k-points) and 76 s (bands at 7 k-points) on 16 vCPUs (Intel Xeon)."]}}